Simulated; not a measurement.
{"material": "amorphous Sn₀.₆La₀.₄O₁.₈ on 4H-SiC", "family": "amorphous insulators on GaN and silicon carbide", "design": {"channel": "4H-SiC", "host": "Sn", "guest": "La", "share": 0.4, "nitrogen": 0}, "what": "one cell of amorphous Sn₀.₆La₀.₄O₁.₈", "formula": "La14Sn21O63", "method": "Quenched from the melt with the learned potential PET-MAD, which also gave the vibrations, and relaxed with its cell in r²SCAN (our DFT code). The gap with vibrations is from one snapshot, so its difference from the gap at rest is noisy. A gap is at Γ. It passes over one filled level for every 20 anions, and up to as many empty ones that are spread over fewer than ten atoms. The optical permittivity is from r²SCAN in VASP.", "check_against_measurements": {"summary": "Barriers for holes were compared with 18 photoemission values from three groups, mostly of simple oxides on GaN. A change of insulator within one group's values was 0.63 eV off, against 1.03 eV for predicting no change, but among the metal oxides alone it was hardly better than predicting no change. Barriers for electrons failed the same check (1.6 eV off, no better than no change), and oxynitrides, the interface's own dipole and the other properties are unchecked.", "properties": {"barrier for holes": {"bar": "missed, with an error in a change of 0.63 eV, where 0.5 was allowed and predicting no change gives 1.03", "least_change_taken_as_resolved": "0.65 eV"}}, "failed": {"barrier for electrons": "an error in a change of 1.63 eV, against a bar of 0.50 and 1.60 for predicting no change"}}, "known_limit": "Against 12 measured cases on GaN and SiC, ten of this method's conduction edges were within about 0.8 eV, as often high as low. MgO's was about 3 eV too low, and that of an oxide of Al and Ti 1.5 eV too high. So a change in the barrier for electrons between insulators was no better than predicting none.", "caveats": ["By our own rule, a cell is partly crystallised if its cations' strongest Bragg peak is over half a perfect crystal's. Glassy ones have 0.15 to 0.4 of it, and some lie between.", "The hybrid's gaps of these glasses can miss those of real films by about 2 eV either way. Silica's is 9.9 eV against a measured 8.9 (Afanas'ev and Stesmans, 2000), and MgO's barriers on GaN are 2.3 eV for holes and 0.1 for electrons, against a measured 1.2 and 2.8 (Supardan and colleagues, 2019)."], "quench_ps": 13.8, "partly_crystallised": false, "density_g_cm3": 6.241, "optical_permittivity_zz": 4.03, "gap_ev": {"r2scan": 2.67, "hse06": 3.659, "dielectric_dependent_pbe0": 4.379, "dielectric_dependent_pbe0_with_vibrations": 3.843}, "cations": {"La": {"anions_around": 7.357, "median_bond_angstrom": 2.529}, "Sn": {"anions_around": 5.524, "median_bond_angstrom": 2.051}}, "largest_force_left_ev_angstrom": 0.028, "structure_from_learned_potential": {"lattice_angstrom": [[11.38, 0.0, 0.0], [0.0, 11.38, 0.0], [0.0, 0.0, 11.38]], "sites_fractional": [["O", 0.3039, 0.0578, 0.2614], ["Sn", 0.9657, 0.5321, 0.2473], ["O", 0.5056, 0.1533, 0.9506], ["O", 0.6478, 0.0739, 0.2018], ["Sn", 0.5391, 0.7402, 0.3949], ["Sn", 0.976, 0.4197, 0.71], ["O", 0.5204, 0.7514, 0.8757], ["Sn", 0.5773, 0.3201, 0.9434], ["O", 0.7203, 0.5619, 0.7426], ["O", 0.4394, 0.6191, 0.1191], ["La", 0.7603, 0.8123, 0.202], ["O", 0.6073, 0.2922, 0.5414], ["O", 0.2789, 0.1986, 0.0604], ["O", 0.0926, 0.5034, 0.8193], ["O", 0.8018, 0.2003, 0.3666], ["La", 0.4737, 0.118, 0.5805], ["La", 0.3949, 0.727, 0.7111], ["Sn", 0.3835, 0.7821, 0.1566], ["O", 0.5252, 0.9486, 0.7035], ["Sn", 0.4405, 0.4368, 0.4476], ["O", 0.2216, 0.8049, 0.7977], ["O", 0.9428, 0.0761, 0.7254], ["Sn", 0.2451, 0.8962, 0.9395], ["La", 0.4592, 0.203, 0.2191], ["O", 0.7304, 0.8263, 0.7925], ["O", 0.5389, 0.1342, 0.3926], ["O", 0.2209, 0.4756, 0.0272], ["O", 0.7075, 0.4919, 0.5075], ["O", 0.6532, 0.2926, 0.7834], ["Sn", 0.6618, 0.8734, 0.6192], ["O", 0.6772, 0.6582, 0.3278], ["O", 0.0986, 0.3219, 0.626], ["La", 0.1973, 0.6463, 0.4228], ["O", 0.5569, 0.7305, 0.5739], ["O", 0.5691, 0.3939, 0.3222], ["O", 0.4772, 0.4743, 0.6212], ["O", 0.3929, 0.9172, 0.0388], ["O", 0.4099, 0.3574, 0.8757], ["O", 0.9169, 0.1328, 0.1202], ["Sn", 0.6685, 0.6592, 0.877], ["Sn", 0.6896, 0.0526, 0.3851], ["La", 0.1526, 0.3119, 0.4186], ["La", 0.9081, 0.9113, 0.8782], ["O", 0.3585, 0.2961, 0.3751], ["O", 0.2123, 0.6427, 0.6361], ["O", 0.3488, 0.5821, 0.8409], ["Sn", 0.2184, 0.9558, 0.3837], ["O", 0.7311, 0.6784, 0.0397], ["Sn", 0.1751, 0.085, 0.1439], ["Sn", 0.9554, 0.1148, 0.2947], ["O", 0.8318, 0.3351, 0.6342], ["O", 0.3434, 0.2198, 0.6975], ["O", 0.0824, 0.9842, 0.2583], ["O", 0.8446, 0.9754, 0.337], ["O", 0.2785, 0.044, 0.5238], ["O", 0.0908, 0.2276, 0.2222], ["O", 0.9255, 0.3123, 0.8462], ["Sn", 0.6465, 0.4245, 0.6599], ["La", 0.6377, 0.5195, 0.1634], ["O", 0.7552, 0.9355, 0.0328], ["O", 0.5855, 0.5049, 0.9435], ["O", 0.539, 0.8128, 0.2284], ["La", 0.948, 0.9452, 0.5456], ["O", 0.9648, 0.5835, 0.6465], ["O", 0.1284, 0.6103, 0.2199], ["O", 0.1134, 0.995, 0.0021], ["O", 0.1166, 0.8427, 0.4707], ["La", 0.1552, 0.1236, 0.6837], ["Sn", 0.7186, 0.3487, 0.4074], ["O", 0.9946, 0.8319, 0.7138], ["O", 0.2696, 0.461, 0.4996], ["O", 0.7279, 0.0437, 0.5739], ["O", 0.8032, 0.808, 0.5413], ["O", 0.6006, 0.9045, 0.4401], ["Sn", 0.8175, 0.2004, 0.7551], ["O", 0.7598, 0.0937, 0.8833], ["Sn", 0.3384, 0.1922, 0.8887], ["O", 0.0323, 0.4855, 0.4022], ["Sn", 0.0834, 0.6832, 0.7519], ["O", 0.4795, 0.3784, 0.0932], ["O", 0.3047, 0.0272, 0.8334], ["O", 0.1737, 0.25, 0.8505], ["O", 0.0396, 0.1243, 0.4522], ["O", 0.0299, 0.7184, 0.9264], ["Sn", 0.1182, 0.6191, 0.0431], ["La", 0.569, 0.9494, 0.9079], ["Sn", 0.3935, 0.5059, 0.9909], ["La", 0.0658, 0.3232, 0.0034], ["O", 0.8109, 0.4437, 0.2809], ["La", 0.8454, 0.6283, 0.4794], ["O", 0.9786, 0.4995, 0.0757], ["O", 0.3086, 0.8106, 0.3177], ["O", 0.9045, 0.6907, 0.2829], ["O", 0.706, 0.2853, 0.057], ["La", 0.2758, 0.4324, 0.7134], ["O", 0.2346, 0.7565, 0.0558], ["Sn", 0.7536, 0.115, 0.0675], ["O", 0.4194, 0.6087, 0.3936]]}, "structure_after_r2scan": {"lattice_angstrom": [[11.496, 0.263, 0.019], [0.263, 11.439, 0.056], [0.019, 0.056, 11.024]], "sites_fractional": [["O", 0.3114, 0.0762, 0.3026], ["Sn", 0.9692, 0.5384, 0.2466], ["O", 0.5278, 0.1648, 0.961], ["O", 0.6633, 0.0819, 0.2073], ["Sn", 0.5077, 0.7597, 0.3911], ["Sn", 0.9777, 0.3753, 0.6792], ["O", 0.4901, 0.7702, 0.8811], ["Sn", 0.5907, 0.3288, 0.9388], ["O", 0.6998, 0.5895, 0.729], ["O", 0.4335, 0.6183, 0.1287], ["La", 0.7479, 0.8179, 0.2113], ["O", 0.4861, 0.3546, 0.5903], ["O", 0.3194, 0.1988, 0.0765], ["O", 0.0717, 0.4656, 0.8076], ["O", 0.8423, 0.1981, 0.3457], ["La", 0.4582, 0.1368, 0.555], ["La", 0.3556, 0.7334, 0.7142], ["Sn", 0.3766, 0.7843, 0.1542], ["O", 0.5481, 0.0073, 0.6996], ["Sn", 0.4464, 0.4336, 0.4334], ["O", 0.188, 0.8648, 0.7789], ["O", 0.9578, 0.0338, 0.7216], ["Sn", 0.2427, 0.9066, 0.9384], ["La", 0.4857, 0.2086, 0.213], ["O", 0.7082, 0.833, 0.7886], ["O", 0.6274, 0.2065, 0.4382], ["O", 0.2285, 0.454, 0.0668], ["O", 0.6807, 0.4646, 0.5263], ["O", 0.6633, 0.3166, 0.7734], ["Sn", 0.6507, 0.8959, 0.6098], ["O", 0.6509, 0.6669, 0.3392], ["O", 0.117, 0.2908, 0.6109], ["La", 0.1973, 0.6329, 0.4125], ["O", 0.52, 0.7815, 0.57], ["O", 0.584, 0.3965, 0.3205], ["O", 0.4483, 0.5557, 0.7005], ["O", 0.3537, 0.9462, 0.081], ["O", 0.4164, 0.3634, 0.8758], ["O", 0.9247, 0.1272, 0.1004], ["Sn", 0.6429, 0.6754, 0.8742], ["Sn", 0.7239, 0.0673, 0.3869], ["La", 0.1728, 0.2901, 0.4021], ["La", 0.9022, 0.888, 0.8691], ["O", 0.3817, 0.2818, 0.3741], ["O", 0.1918, 0.6279, 0.644], ["O", 0.28, 0.5926, 0.8848], ["Sn", 0.2159, 0.9598, 0.3989], ["O", 0.7159, 0.688, 0.0374], ["Sn", 0.2204, 0.0764, 0.1451], ["Sn", 0.9802, 0.0941, 0.2734], ["O", 0.8479, 0.2912, 0.584], ["O", 0.3475, 0.2075, 0.709], ["O", 0.1148, 0.966, 0.2372], ["O", 0.8644, 0.9673, 0.3269], ["O", 0.2868, 0.0218, 0.5502], ["O", 0.1023, 0.2102, 0.2082], ["O", 0.9277, 0.2682, 0.8125], ["Sn", 0.5947, 0.4585, 0.6841], ["La", 0.6412, 0.5255, 0.1695], ["O", 0.7612, 0.9368, 0.0332], ["O", 0.576, 0.5159, 0.9352], ["O", 0.5326, 0.8255, 0.2173], ["La", 0.9553, 0.913, 0.5379], ["O", 0.9522, 0.5382, 0.6181], ["O", 0.113, 0.6382, 0.2088], ["O", 0.1318, 0.0334, 0.9899], ["O", 0.1321, 0.8273, 0.4736], ["La", 0.1673, 0.0944, 0.711], ["Sn", 0.7431, 0.3358, 0.4177], ["O", 0.9489, 0.7742, 0.6962], ["O", 0.2766, 0.4508, 0.49], ["O", 0.7651, 0.0485, 0.582], ["O", 0.7766, 0.8182, 0.5153], ["O", 0.5946, 0.9589, 0.4342], ["Sn", 0.8202, 0.1635, 0.7167], ["O", 0.7577, 0.087, 0.8662], ["Sn", 0.3548, 0.1956, 0.8964], ["O", 0.0651, 0.4636, 0.3752], ["Sn", 0.0468, 0.6344, 0.7427], ["O", 0.4954, 0.383, 0.0963], ["O", 0.3487, 0.0215, 0.8537], ["O", 0.1874, 0.2487, 0.8645], ["O", 0.069, 0.0828, 0.4389], ["O", 0.0313, 0.6972, 0.9156], ["Sn", 0.1382, 0.6065, 0.0303], ["La", 0.5638, 0.9636, 0.9022], ["Sn", 0.3859, 0.5001, 0.0014], ["La", 0.0486, 0.305, 0.0001], ["O", 0.8158, 0.4579, 0.3081], ["La", 0.7992, 0.6221, 0.4957], ["O", 0.9861, 0.4916, 0.0747], ["O", 0.3301, 0.8109, 0.3343], ["O", 0.8865, 0.684, 0.3023], ["O", 0.7211, 0.2887, 0.0525], ["La", 0.2779, 0.4217, 0.7087], ["O", 0.2343, 0.7631, 0.0484], ["Sn", 0.762, 0.1151, 0.0557], ["O", 0.4184, 0.6076, 0.4075]]}, "run_times": ["r²SCAN and HSE06 on the channel's crystal in our DFT code (8 atoms): 8 s on 16 vCPUs (Intel Xeon).", "melt, quench and vibrations of the glass with PET-MAD, 6 runs (98 atoms): 1,470 to 5,160 s each on 4 vCPUs (AMD EPYC).", "r²SCAN relaxation of the glass in our DFT code, 6 runs (98 atoms): 181 to 805 s each on 16 vCPUs (AMD EPYC, Intel Xeon).", "levels of the glass in our DFT code, once with HSE06 and twice with dielectric-dependent PBE0, 6 runs (98 atoms): 335 to 535 s each on 16 vCPUs (AMD EPYC, Intel Xeon).", "melt and quench of the insulator on the channel with PET-MAD, 10 runs (278 atoms): 742 to 1,832 s each on 16 vCPUs (AMD EPYC, Intel Xeon).", "r²SCAN relaxation of the stack in our DFT code, 10 runs (374 atoms): 256 to 537 s each on 16 vCPUs (Intel Xeon)."]}